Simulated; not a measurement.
{"formula": "Ba2PtZn3Ga4", "space_group": "P-4m2", "property": "plasma frequency and Fermi velocity", "method": {"name": "r²SCAN", "program": "The DFT code and BoltzTraP2 26.3.1", "known_error": "In our tests on 28 metals, its plasma frequencies missed the measured ones by 13% in the median and were mostly too high, most of all in the magnets Fe and FeSn, at 1.7 and 2.6 times the measured."}, "notes": ["BoltzTraP2 interpolated the bands from 1507 irreducible k-points. The sums over the Fermi surface are at 300 K, without spin–orbit coupling. The plasma frequency is Drude's, unscreened. All electrons are taken to have one mean free path λ, which isn't calculated. Correlations that make electrons heavier are left out."], "values": {"plasma_frequency_eV": 4.62, "rms_fermi_velocity_1e5_m_per_s": 6.55, "resistivity_times_mean_free_path_1e-16_ohm_m2": 16.0, "lowest_plasma_frequency_eV": 3.11, "highest_plasma_frequency_eV": 5.22, "resistivity_times_mean_free_path_along_best_axis_1e-16_ohm_m2": 12.6, "resistivity_times_mean_free_path_along_worst_axis_1e-16_ohm_m2": 35.5}, "structure": {"cell": {"a": 4.511, "c": 10.706}, "sites": [["Ba", "2g", 0, 0.5, 0.2463], ["Pt", "1a", 0, 0, 0], ["Zn", "1b", 0.5, 0.5, 0], ["Zn", "2g", 0, 0.5, 0.6292], ["Ga", "1c", 0.5, 0.5, 0.5], ["Ga", "1d", 0, 0, 0.5], ["Ga", "2g", 0, 0.5, 0.8863]], "relaxed_in": "r²SCAN", "starting_structure": "a calculated one from the Alexandria database"}, "ground_state": {"method": "r²SCAN", "program": "dft", "energy_above_hull_meV_per_atom": 59, "magnetic_order": "none"}, "notes_on_the_results": {"notes": ["The plasma frequency is 5.22 eV in the ab plane and 3.11 along c, with a root mean square of 4.62. On their own k-mesh, these sums have 0.41 states per eV and atom at the Fermi level.", "The resistivity times λ is 12.6 × 10⁻¹⁶ Ω m² in the ab plane and 35.5 along c, with a harmonic mean of 16.0."]}, "run_times": {"this_property": ["r²SCAN single point with band energies (10 atoms, 196 k-points, bands at 42 k-points): 28 s on 4 vCPUs (AMD EPYC).", "r²SCAN single point with band energies, 8 runs (10 atoms, 196 k-points): from 15 s (bands at 234 k-points) to 57 s (bands at 1,507 k-points) on 16 vCPUs (AMD EPYC), summing to 4.2 min.", "BoltzTraP2, band interpolation and Boltzmann transport, 5 runs (10 atoms, 6 bands): from 5 s (42 irreducible k-points) to 18 s (1,507 irreducible k-points) on 4 vCPUs (AMD EPYC), summing to 43 s.", "Together these used 71 vCPU-minutes."]}}